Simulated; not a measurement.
{"formula": "C30H26Cu3N4O10", "space_group": "P-1", "property": "band gap and magnetic moments under pressure", "method": {"name": "r²SCAN+rVV10, from cells of slightly less and more volume with the shape and atoms relaxed, at 0 K", "program": "dft", "known_error": "In our tests of r²SCAN on nine mostly stiff crystals without moments, the gap's dE/d ln V was on average 1.0 eV from the measured one and its dE/dP 7 meV per GPa, though a soft crystal's error per GPa can be many times that, and those tests say nothing of a magnet's slopes."}, "notes": ["The remaining notes are on the crystal's structure and ground state.", "r²SCAN binds monovalent Cu in oxides too weakly against divalent Cu and the metal, by about 0.1 eV for each Cu atom in our test against measurement. So it makes Cu₂O unstable against CuO and Cu, though the real one is stable.", "Without a U, the gap in r²SCAN+rVV10 of a compound with moments on an open d shell can be several times too narrow.", "r²SCAN+rVV10 can choose the wrong magnetic order, or give one to a crystal that really has none."], "caution": "The crystal's structure or ground state is in some doubt; see the notes after the results.", "structure": {"cell": {"a": 7.756, "b": 10.124, "c": 10.158, "alpha": 112.21, "beta": 94.37, "gamma": 106.36}, "sites": [["N", "2i", 0.155, 0.1543, 0.1969], ["N", "2i", 0.3031, 0.1283, 0.2542], ["H", "2i", 0.1066, 0.5517, 0.4133], ["H", "2i", 0.0596, 0.8355, 0.3142], ["H", "2i", 0.0715, 0.3195, 0.9176], ["H", "2i", 0.1425, 0.9982, 0.698], ["H", "2i", 0.1658, 0.3739, 0.6088], ["H", "2i", 0.2494, 0.3725, 0.3553], ["H", "2i", 0.2971, 0.3673, 0.8845], ["H", "2i", 0.2646, 0.2298, 0.4613], ["H", "2i", 0.3157, 0.1593, 0.9313], ["H", "2i", 0.2619, 0.3793, 0.0591], ["H", "2i", 0.2797, 0.7235, 0.1817], ["H", "2i", 0.4504, 0.5568, 0.7937], ["H", "2i", 0.4451, 0.2771, 0.6791], ["Cu", "1a", 0, 0, 0], ["Cu", "2i", 0.4024, 0.9902, 0.1224], ["C", "2i", 0.0127, 0.6688, 0.7658], ["C", "2i", 0.0142, 0.5251, 0.6703], ["C", "2i", 0.1394, 0.2872, 0.2641], ["C", "2i", 0.1667, 0.7648, 0.8781], ["C", "2i", 0.1683, 0.4853, 0.6817], ["C", "2i", 0.1777, 0.8293, 0.3727], ["C", "2i", 0.2081, 0.3142, 0.942], ["C", "2i", 0.2047, 0.8855, 0.5218], ["C", "2i", 0.3031, 0.7683, 0.2993], ["C", "2i", 0.3272, 0.7255, 0.8865], ["C", "2i", 0.3267, 0.5862, 0.7871], ["C", "2i", 0.3538, 0.181, 0.3954], ["C", "2i", 0.3611, 0.8857, 0.605], ["C", "2i", 0.455, 0.7662, 0.3762], ["C", "2i", 0.4874, 0.824, 0.5302], ["O", "2i", 0.0861, 0.9446, 0.5942], ["O", "2i", 0.1742, 0.8962, 0.9812], ["O", "2i", 0.1935, 0.1596, 0.8974], ["O", "2i", 0.3774, 0.9461, 0.7447], ["O", "2i", 0.4723, 0.8293, 0.989]], "relaxed_in": "r²SCAN+rVV10", "starting_structure": "a measured one from the Crystallography Open Database"}, "values": {"gap_slope_with_pressure_meV_per_GPa": null, "gap_slope_with_log_volume_eV": null, "least_direct_gap_slope_with_log_volume_eV": null, "log_moment_slope_with_log_volume": null, "hydrostatic_bulk_modulus_GPa": null}, "ground_state": {"method": "r²SCAN+rVV10", "program": "dft", "energy_above_hull_meV_per_atom": 274, "band_gap_eV": 0.79, "magnetic_order": "ferrimagnetic", "kind_of_order_is_decided_in_this_method": false}, "notes_on_the_results": {"notes": ["Under pressure the structure rearranges, with atoms moving by up to 0.19 Å, so the numbers that follow may be far off, and don't count as results. With 2% less and more volume (steps of 0.02 in ln V), and the shape and atoms relaxed, in the same magnetic order, the pressure changes by +0.22 and −0.18 GPa, which is a bulk modulus of 10.0 GPa. Each 1% of volume changes a by 0.07%, b by 0.21% and c by 0.45%, and the angles too. The r²SCAN+rVV10 gap changes by −21 meV when squeezed and by +18 meV when stretched, so dE/d ln V is 0.98 eV and dE/dP is −97.6 meV per GPa. The least direct gap changes by −20 meV when squeezed and by +16 meV when stretched, so its dE/d ln V is 0.89 eV and its dE/dP is −88.3 meV per GPa. The moments are too weak for a slope, at 0.045 μB per atom. From the squeezed cell to the stretched one, the integral of the spin density's size is 0.045, 0.045 and 0.044 μB per atom.", "The remaining notes are on the crystal's structure and ground state.", "Its volume ends 6% smaller than in the measured structure from which it began. The calculation leaves out thermal and zero-point expansion.", "The magnetic order is undecided, since the lowest states are too close to rank with confidence."]}, "run_times": {"this_property": ["r²SCAN+rVV10 relaxation in a fixed cell, 11 runs (73 atoms, 60 k-points, spin-polarised): from 89 s (1 step) to 6.1 min (11 steps) on 16 vCPUs (AMD EPYC), summing to 48 min.", "r²SCAN+rVV10 single point with band energies, 3 runs (73 atoms, 60 k-points, bands at 67 k-points, spin-polarised): 87 s to 1.9 min each on 16 vCPUs (AMD EPYC), summing to 4.8 min.", "Together these used 14 vCPU-hours."]}}